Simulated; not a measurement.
{"formula": "Rb2AgI3", "space_group": "Pnma", "property": "dielectric response", "method": {"name": "r²SCAN perturbation theory for the field, and r²SCAN+rVV10 finite displacements for the vibrations, at 0 K", "program": "dft", "known_error": "In our tests against measurements, in r²SCAN, electronic permittivities under 5, in transition metals' compounds, were typically 10% off (4 crystals), and static ones under 20 were 4% off (85, mostly measured at room temperature)."}, "notes": ["The indices and the reflectance, at normal incidence, hold well below the gap and above the vibrations, and the polarisability is by Clausius and Mossotti's relation. A single permittivity is a mean over directions, and the single index and the reflectance follow from the mean electronic permittivity. The principal indices are listed lowest first, and the birefringence is their spread.", "Tensors have x along a and y in the plane of a and b, and a Born tensor is that of the atom at its site's listed position, with a row for each direction of the field. An element's sites are numbered in the structure's order.", "The listed frequencies are harmonic, at Γ and transverse, with each degenerate set given once. Stability away from Γ wasn't calculated.", "The values leave out spin–orbit coupling.", "The remaining notes are on the crystal's structure and ground state.", "r²SCAN+rVV10 puts Cu's and Ag's filled d levels too high, so such a compound's gap is typically 1 to 2 eV too narrow, and can close.", "With spin–orbit coupling a gap in r²SCAN+rVV10 is usually too narrow, so it needn't be nearer the real one than the gap without."], "caution": "Some of these results are doubtful; see the notes after them.", "structure": {"cell": {"a": 10.134, "b": 4.869, "c": 19.846}, "sites": [["Rb", "4c", 0.0755, 0.25, 0.2104], ["Rb", "4c", 0.2541, 0.25, 0.9585], ["Ag", "4c", 0.1362, 0.25, 0.6365], ["I", "4c", 0.1925, 0.25, 0.7771], ["I", "4c", 0.3847, 0.25, 0.5706], ["I", "4c", 0.498, 0.25, 0.1016]], "relaxed_in": "r²SCAN+rVV10", "starting_structure": "a measured one from the Crystallography Open Database"}, "values": {"static_permittivity": 5.6, "electronic_permittivity": 3.36, "ionic_permittivity": 2.24, "refractive_index": 1.83, "principal_refractive_indices": [1.819, 1.822, 1.858], "birefringence": 0.039, "reflectance_below_the_gap": 0.086, "electronic_polarisability_Å3_per_formula_unit": 25.7, "static_permittivity_tensor": [[5.56, 0, 0], [0, 5.63, 0], [0, 0, 5.61]], "electronic_permittivity_tensor": [[3.31, 0, 0], [0, 3.45, 0], [0, 0, 3.32]], "born_charges_e": [{"site": "Rb1", "mean": 1.16, "tensor": [[1.16, 0, -0.16], [0, 1.25, 0], [-0.21, 0, 1.05]]}, {"site": "Rb2", "mean": 1.25, "tensor": [[1.3, 0, -0.07], [0, 1.06, 0], [-0.03, 0, 1.4]]}, {"site": "Ag", "mean": 1.07, "tensor": [[0.96, 0, -0.02], [0, 1.27, 0], [-0.06, 0, 0.99]]}, {"site": "I1", "mean": -1.13, "tensor": [[-1.04, 0, -0.02], [0, -0.99, 0], [-0.06, 0, -1.37]]}, {"site": "I2", "mean": -1.15, "tensor": [[-1.33, 0, 0.09], [0, -0.98, 0], [0.12, 0, -1.14]]}, {"site": "I3", "mean": -1.2, "tensor": [[-1.05, 0, 0.14], [0, -1.61, 0], [0.07, 0, -0.93]]}], "infrared_active_frequencies_cm-1": [19, 30, 32, 35, 40, 42, 43, 47, 47, 62, 62, 69, 71, 73, 75, 77, 85, 87, 87, 88, 90, 99, 103, 107, 107, 112, 113], "permittivity_that_each_adds": [0.0, 0.0, 0.05, 0.0, 0.0, 0.05, 0.03, 0.0, 0.0, 0.17, 0.01, 0.0, 0.31, 0.06, 0.1, 0.03, 0.05, 0.43, 0.23, 0.11, 0.2, 0.08, 0.17, 0.01, 0.03, 0.02, 0.09], "other_optical_frequencies_cm-1": [18, 19, 22, 27, 27, 30, 31, 31, 33, 37, 39, 39, 41, 44, 47, 53, 53, 53, 65, 65, 68, 70, 70, 71, 73, 78, 78, 78, 82, 83, 86, 87, 88, 91, 91, 103, 104, 104, 108, 114, 116, 121], "highest_polar_longitudinal_frequency_cm-1": 121}, "ground_state": {"method": "r²SCAN+rVV10", "program": "dft", "energy_above_hull_meV_per_atom": 0, "magnetic_order": "none"}, "notes_on_the_results": {"notes": ["Of the 2.24 that the ions add to the mean permittivity, 0.43 comes from the vibration at 87 cm⁻¹ (kinetic energy 68% Rb and 32% I), 0.31 from that at 71 cm⁻¹ (72% Rb and 25% I) and 0.23 from that at 87 cm⁻¹ (55% Rb and 42% I). The lowest vibration that adds 0.1 or more is at 62 cm⁻¹ (62% Rb, 26% I and 11% Ag), and adds 0.17. The polar vibrations' mean frequency, weighted by what each adds and taken over inverse squares, is 78 cm⁻¹. That leaves out those under 42 cm⁻¹, which together add only 0.06.", "The lowest optical vibration's kinetic energy is 50% I, 29% Ag and 21% Rb, and the highest one's 55% I, 35% Ag and 10% Rb.", "The lowest frequency is too near zero to tell whether the crystal would distort, since for such a vibration a real one under 20 cm⁻¹ can't be told from an imaginary one.", "The structure's symmetry forbids piezoelectricity.", "The remaining notes are on the crystal's structure and ground state.", "The ground state's band edges weren't searched for again with spin–orbit coupling, so its gap with that may be too wide."]}, "run_times": {"this_property": ["r²SCAN+rVV10 finite-difference Γ-point phonons with their ground state (24 atoms, 12 k-points): 2.7 min on 16 vCPUs (AMD EPYC).", "r²SCAN DFPT permittivity and Born charges with their ground state (24 atoms, 12 k-points, further k-points of its own for the field's response): 1.8 min on 16 vCPUs (AMD EPYC).", "Together these used 72 vCPU-minutes."]}}